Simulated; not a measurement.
{"formula": "MgAg8Ga2", "space_group": "C2/m", "property": "plasma frequency and Fermi velocity", "method": {"name": "r²SCAN", "program": "The DFT code and BoltzTraP2 26.3.1", "known_error": "In our tests on 28 metals, its plasma frequencies missed the measured ones by 13% in the median and were mostly too high, most of all in the magnets Fe and FeSn, at 1.7 and 2.6 times the measured."}, "notes": ["BoltzTraP2 interpolated the bands from 7035 irreducible k-points. The sums over the Fermi surface are at 300 K, without spin–orbit coupling. The plasma frequency is Drude's, unscreened. All electrons are taken to have one mean free path λ, which isn't calculated. Correlations that make electrons heavier are left out."], "caution": "Some of these results are doubtful; see the notes after them.", "values": {"plasma_frequency_eV": 6.73, "rms_fermi_velocity_1e5_m_per_s": 10.8, "resistivity_times_mean_free_path_1e-16_ohm_m2": 12.4, "lowest_plasma_frequency_eV": 6.36, "highest_plasma_frequency_eV": 7.02, "resistivity_times_mean_free_path_along_best_axis_1e-16_ohm_m2": 11.6, "resistivity_times_mean_free_path_along_worst_axis_1e-16_ohm_m2": 13.5}, "structure": {"cell": {"a": 14.625, "b": 4.144, "c": 6.45, "beta": 106.17}, "sites": [["Mg", "2a", 0, 0, 0], ["Ag", "4i", 0.0945, 0, 0.4607], ["Ag", "4i", 0.1821, 0, 0.9211], ["Ag", "4i", 0.3603, 0, 0.8011], ["Ag", "4i", 0.4523, 0, 0.2687], ["Ga", "4i", 0.2753, 0, 0.3554]], "relaxed_in": "r²SCAN", "starting_structure": "a calculated one from the Alexandria database"}, "ground_state": {"method": "r²SCAN", "program": "dft", "energy_above_hull_meV_per_atom": 12, "magnetic_order": "none"}, "notes_on_the_results": {"notes": ["The plasma frequency is 7.02 eV at 20° from [101], 6.80 along b and 6.36 at 24° from [10−1], with a root mean square of 6.73. On their own k-mesh, these sums have 0.25 states per eV and atom at the Fermi level.", "The resistivity times λ is 11.6 × 10⁻¹⁶ Ω m² at 20° from [101], 12.1 along b and 13.5 at 24° from [10−1], with a harmonic mean of 12.4.", "These figures aren't quite converged: between the two densest k-meshes that were used, the lowest, the middle and the highest plasma frequency differ by 0.19, 0.18 and 0.26 eV, and their root mean square by 3%."]}, "run_times": {"this_property": ["r²SCAN single point with band energies, 20 runs (11 atoms, 240 k-points): from 16 s (bands at 121 k-points) to 65 s (bands at 782 k-points) on 16 vCPUs, summing to 11 min.", "BoltzTraP2, band interpolation and Boltzmann transport, 4 runs (11 atoms, 6 bands): from 13 s (338 irreducible k-points) to 58 s (2,577 irreducible k-points) on 4 vCPUs (AMD EPYC), summing to 1.8 min.", "BoltzTraP2, band interpolation and Boltzmann transport (11 atoms, 6 bands, 7,035 irreducible k-points): 3.3 min on 32 vCPUs (AMD EPYC).", "Together these used 4.9 vCPU-hours."]}}